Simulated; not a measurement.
{"formula": "Ba2TaN3", "space_group": "Cmce", "property": "infrared spectrum", "method": {"name": "r²SCAN, from the harmonic vibrations at Γ and the Born charges", "program": "dft", "known_error": "In our tests of r²SCAN on 200 measured infrared and Raman lines of 41 crystals, half of the frequencies were within 1.6% and nine in ten within 7%, soft ones worst, but no intensity was compared with a measurement."}, "notes": ["By symmetry, the optical modes are 11Ag + 7B1g + 6B2g + 12B3g, seen in Raman spectra alone; 11B1u + 10B2u + 6B3u, seen in infrared spectra alone; and 6Au, seen in neither.", "Only a few kinds of bond are examined in naming a mode's motion, so it may also stretch others.", "The lines are at their harmonic, transverse frequencies, and a negative one is imaginary. Stability away from Γ wasn't calculated. Intensities are areas, averaged over directions and for a mole of the formula as it's written. A relative one has the largest as 100, and is null where symmetry forbids the line. Brackets give the direction of the field that is absorbed. Only the main shares of the kinetic energy are given.", "The values leave out spin–orbit coupling.", "The remaining notes are on the crystal's structure and ground state.", "One of its competing phases is an azide, and r²SCAN makes azides too stable beside N₂. So an azide can seem stable though the real one would release energy by giving off N₂.", "The gap in r²SCAN is typically 20 to 30% too narrow, by our tests."], "caution": "Some of these results are doubtful; see the notes after them.", "values": {"infrared_active_lines": 27, "strongest_line_cm-1": null, "as_calculated_for_the_unstable_structure": {"strongest_line_cm-1": 676, "its_intensity_km_per_mol": 1745, "total_intensity_km_per_mol": 7322, "highest_polar_longitudinal_frequency_cm-1": 975, "lines": [{"frequency_cm-1": -71, "symmetry": "B2g", "relative_intensity": null, "raman_active": true, "kinetic_energy": "N 75%, Ta 16%"}, {"frequency_cm-1": -52, "symmetry": "Au", "relative_intensity": null, "raman_active": false, "kinetic_energy": "N 59%, Ba 21%, Ta 20%"}, {"frequency_cm-1": 27, "symmetry": "B3u (∥ a)", "relative_intensity": 15, "raman_active": false, "kinetic_energy": "Ba 51%, N 27%, Ta 22%"}, {"frequency_cm-1": 28, "symmetry": "B1g", "relative_intensity": null, "raman_active": true, "kinetic_energy": "Ba 92%"}, {"frequency_cm-1": 38, "symmetry": "B1g", "relative_intensity": null, "raman_active": true, "kinetic_energy": "Ba 47%, Ta 37%, N 15%"}, {"frequency_cm-1": 48, "symmetry": "Au", "relative_intensity": null, "raman_active": false, "kinetic_energy": "Ba 97%"}, {"frequency_cm-1": 52, "symmetry": "B2g", "relative_intensity": null, "raman_active": true, "kinetic_energy": "Ba 95%"}, {"frequency_cm-1": 53, "symmetry": "B1u (∥ c)", "relative_intensity": 0, "raman_active": false, "kinetic_energy": "Ba 77%, Ta 18%"}, {"frequency_cm-1": 55, "symmetry": "Ag", "relative_intensity": null, "raman_active": true, "kinetic_energy": "Ta 48%, Ba 41%"}, {"frequency_cm-1": 59, "symmetry": "Ag", "relative_intensity": null, "raman_active": true, "kinetic_energy": "Ba 82%"}, {"frequency_cm-1": 70, "symmetry": "B3g", "relative_intensity": null, "raman_active": true, "kinetic_energy": "Ba 93%"}, {"frequency_cm-1": 74, "symmetry": "B3u (∥ a)", "relative_intensity": 4, "raman_active": false, "kinetic_energy": "Ba 60%, N 39%"}, {"frequency_cm-1": 77, "symmetry": "B1u (∥ c)", "relative_intensity": 4, "raman_active": false, "kinetic_energy": "Ba 87%"}, {"frequency_cm-1": 77, "symmetry": "B2u (∥ b)", "relative_intensity": 1, "raman_active": false, "kinetic_energy": "Ba 89%"}, {"frequency_cm-1": 86, "symmetry": "B2u (∥ b)", "relative_intensity": 0, "raman_active": false, "kinetic_energy": "Ba 74%"}, {"frequency_cm-1": 94, "symmetry": "B3g", "relative_intensity": null, "raman_active": true, "kinetic_energy": "Ba 54%, Ta 41%"}, {"frequency_cm-1": 97, "symmetry": "B2g", "relative_intensity": null, "raman_active": true, "kinetic_energy": "Ba 92%"}, {"frequency_cm-1": 98, "symmetry": "B1g", "relative_intensity": null, "raman_active": true, "kinetic_energy": "Ba 44%, Ta 39%, N 17%"}, {"frequency_cm-1": 101, "symmetry": "B3g", "relative_intensity": null, "raman_active": true, "kinetic_energy": "Ba 95%"}, {"frequency_cm-1": 109, "symmetry": "Ag", "relative_intensity": null, "raman_active": true, "kinetic_energy": "Ba 97%"}, {"frequency_cm-1": 110, "symmetry": "B1u (∥ c)", "relative_intensity": 0, "raman_active": false, "kinetic_energy": "Ba 98%"}, {"frequency_cm-1": 111, "symmetry": "Au", "relative_intensity": null, "raman_active": false, "kinetic_energy": "Ba 73%, N 18%"}, {"frequency_cm-1": 114, "symmetry": "B2u (∥ b)", "relative_intensity": 4, "raman_active": false, "kinetic_energy": "Ba 78%, Ta 17%"}, {"frequency_cm-1": 114, "symmetry": "Ag", "relative_intensity": null, "raman_active": true, "kinetic_energy": "Ba 85%"}, {"frequency_cm-1": 116, "symmetry": "B3g", "relative_intensity": null, "raman_active": true, "kinetic_energy": "Ba 73%, Ta 22%"}, {"frequency_cm-1": 119, "symmetry": "B2u (∥ b)", "relative_intensity": 6, "raman_active": false, "kinetic_energy": "Ba 76%, Ta 18%"}, {"frequency_cm-1": 134, "symmetry": "B1u (∥ c)", "relative_intensity": 2, "raman_active": false, "kinetic_energy": "Ta 59%, Ba 26%, N 15%"}, {"frequency_cm-1": 136, "symmetry": "B3g", "relative_intensity": null, "raman_active": true, "kinetic_energy": "Ta 46%, Ba 44%"}, {"frequency_cm-1": 139, "symmetry": "Ag", "relative_intensity": null, "raman_active": true, "kinetic_energy": "Ba 75%, Ta 21%"}, {"frequency_cm-1": 142, "symmetry": "B1u (∥ c)", "relative_intensity": 9, "raman_active": false, "kinetic_energy": "Ba 56%, Ta 33%"}, {"frequency_cm-1": 142, "symmetry": "B3u (∥ a)", "relative_intensity": 0, "raman_active": false, "kinetic_energy": "N 53%, Ba 27%, Ta 20%"}, {"frequency_cm-1": 151, "symmetry": "B3g", "relative_intensity": null, "raman_active": true, "kinetic_energy": "Ta 53%, Ba 38%"}, {"frequency_cm-1": 170, "symmetry": "Ag", "relative_intensity": null, "raman_active": true, "kinetic_energy": "Ta 54%, N 29%, Ba 17%"}, {"frequency_cm-1": 174, "symmetry": "B1g", "relative_intensity": null, "raman_active": true, "kinetic_energy": "N 88%"}, {"frequency_cm-1": 179, "symmetry": "Au", "relative_intensity": null, "raman_active": false, "kinetic_energy": "N 90%"}, {"frequency_cm-1": 185, "symmetry": "B2u (∥ b)", "relative_intensity": 3, "raman_active": false, "kinetic_energy": "Ta 45%, N 30%, Ba 25%"}, {"frequency_cm-1": 203, "symmetry": "B1g", "relative_intensity": null, "raman_active": true, "kinetic_energy": "N 94%"}, {"frequency_cm-1": 206, "symmetry": "B2g", "relative_intensity": null, "raman_active": true, "kinetic_energy": "N 62%, Ta 37%"}, {"frequency_cm-1": 233, "symmetry": "B3u (∥ a)", "relative_intensity": 2, "raman_active": false, "kinetic_energy": "N 91%"}, {"frequency_cm-1": 234, "symmetry": "B2u (∥ b)", "relative_intensity": 6, "raman_active": false, "kinetic_energy": "N 67%, Ta 33%"}, {"frequency_cm-1": 236, "symmetry": "Ag", "relative_intensity": null, "raman_active": true, "kinetic_energy": "N 78%, Ta 19%"}, {"frequency_cm-1": 258, "symmetry": "B3g", "relative_intensity": null, "raman_active": true, "kinetic_energy": "N 94%"}, {"frequency_cm-1": 268, "symmetry": "B1u (∥ c)", "relative_intensity": 0, "raman_active": false, "kinetic_energy": "N 88%"}, {"frequency_cm-1": 281, "symmetry": "B3u (∥ a)", "relative_intensity": 18, "raman_active": false, "kinetic_energy": "N 87%"}, {"frequency_cm-1": 284, "symmetry": "Au", "relative_intensity": null, "raman_active": false, "kinetic_energy": "Ta 50%, N 48%"}, {"frequency_cm-1": 302, "symmetry": "B2g", "relative_intensity": null, "raman_active": true, "kinetic_energy": "N 72%, Ta 25%"}, {"frequency_cm-1": 307, "symmetry": "B1g", "relative_intensity": null, "raman_active": true, "kinetic_energy": "N 88%"}, {"frequency_cm-1": 312, "symmetry": "B1u (∥ c)", "relative_intensity": 20, "raman_active": false, "kinetic_energy": "N 87%"}, {"frequency_cm-1": 336, "symmetry": "B3g", "relative_intensity": null, "raman_active": true, "kinetic_energy": "N 95%"}, {"frequency_cm-1": 347, "symmetry": "B2u (∥ b)", "relative_intensity": 0, "raman_active": false, "kinetic_energy": "N 97%"}, {"frequency_cm-1": 360, "symmetry": "Ag", "relative_intensity": null, "raman_active": true, "kinetic_energy": "N 96%"}, {"frequency_cm-1": 370, "symmetry": "Au", "relative_intensity": null, "raman_active": false, "kinetic_energy": "N 83%, Ta 16%"}, {"frequency_cm-1": 371, "symmetry": "B2g", "relative_intensity": null, "raman_active": true, "kinetic_energy": "N 80%, Ta 20%"}, {"frequency_cm-1": 376, "symmetry": "B3g", "relative_intensity": null, "raman_active": true, "kinetic_energy": "N 98%"}, {"frequency_cm-1": 387, "symmetry": "Ag", "relative_intensity": null, "raman_active": true, "kinetic_energy": "N 80%, Ta 19%"}, {"frequency_cm-1": 395, "symmetry": "B1u (∥ c)", "relative_intensity": 0, "raman_active": false, "kinetic_energy": "N 98%"}, {"frequency_cm-1": 403, "symmetry": "B2u (∥ b)", "relative_intensity": 13, "raman_active": false, "kinetic_energy": "N 83%, Ta 16%"}, {"frequency_cm-1": 647, "symmetry": "Ag", "relative_intensity": null, "raman_active": true, "kinetic_energy": "N 90%", "motion": "stretches Ta–N"}, {"frequency_cm-1": 662, "symmetry": "B1u (∥ c)", "relative_intensity": 20, "raman_active": false, "kinetic_energy": "N 90%", "motion": "stretches Ta–N"}, {"frequency_cm-1": 664, "symmetry": "B3g", "relative_intensity": null, "raman_active": true, "kinetic_energy": "N 90%", "motion": "stretches Ta–N"}, {"frequency_cm-1": 676, "symmetry": "B2u (∥ b)", "relative_intensity": 100, "raman_active": false, "kinetic_energy": "N 91%", "motion": "stretches Ta–N"}, {"frequency_cm-1": 684, "symmetry": "B1u (∥ c)", "relative_intensity": 86, "raman_active": false, "kinetic_energy": "N 93%", "motion": "stretches Ta–N"}, {"frequency_cm-1": 747, "symmetry": "B3g", "relative_intensity": null, "raman_active": true, "kinetic_energy": "N 93%", "motion": "stretches Ta–N"}, {"frequency_cm-1": 769, "symmetry": "B1g", "relative_intensity": null, "raman_active": true, "kinetic_energy": "N 95%", "motion": "stretches Ta–N"}, {"frequency_cm-1": 769, "symmetry": "B3u (∥ a)", "relative_intensity": 98, "raman_active": false, "kinetic_energy": "N 95%", "motion": "stretches Ta–N"}, {"frequency_cm-1": 789, "symmetry": "Ag", "relative_intensity": null, "raman_active": true, "kinetic_energy": "N 97%", "motion": "stretches Ta–N"}, {"frequency_cm-1": 799, "symmetry": "B2u (∥ b)", "relative_intensity": 0, "raman_active": false, "kinetic_energy": "N 96%", "motion": "stretches Ta–N"}, {"frequency_cm-1": 967, "symmetry": "B1u (∥ c)", "relative_intensity": 9, "raman_active": false, "kinetic_energy": "N 99%", "motion": "stretches Ta–N"}, {"frequency_cm-1": 975, "symmetry": "B3g", "relative_intensity": null, "raman_active": true, "kinetic_energy": "N 99%", "motion": "stretches Ta–N"}]}}, "structure": {"cell": {"a": 6.17, "b": 11.915, "c": 13.298}, "sites": [["Ba", "8f", 0, 0.0541, 0.1401], ["Ba", "8f", 0, 0.1346, 0.5777], ["Ta", "8f", 0, 0.2474, 0.3351], ["N", "8e", 0.25, 0.2846, 0.25], ["N", "8f", 0, 0.0909, 0.3701], ["N", "8f", 0, 0.1579, 0.9514]], "relaxed_in": "r²SCAN", "starting_structure": "a guess, made by putting other elements into another crystal's structure, and relaxing or resizing it with learned potentials"}, "ground_state": {"method": "r²SCAN", "program": "dft", "energy_above_hull_meV_per_atom": 0, "magnetic_order": "none"}, "notes_on_the_results": {"notes": ["The second strongest line, at 769 cm⁻¹, is 98% as strong as the strongest, so a small error could make them change places. No line or strength counts as a value, since the structure is unstable.", "The Born charges, as means over directions and each element's atoms, are 2.67 for Ba, 3.48 for Ta and −2.94 for N. A line's dipole needn't follow from the mean Born charges, since their principal values run from −5.71 to −1.23 for N.", "An imaginary frequency means that in r²SCAN the crystal would distort along that vibration. Moving the atoms along the vibration at 71i cm⁻¹ would lower the space group to C2/c.", "The polar mode at 27 cm⁻¹ is so soft that a small error in the forces would move it far."]}, "run_times": {"this_property": ["r²SCAN DFPT Γ-point phonons, permittivity and Born charges with their ground state (24 atoms, 30 k-points, further k-points of its own for the field's response): 2.6 min on 16 vCPUs (Intel Xeon)."]}}